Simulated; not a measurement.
{"formula": "SrEuI4", "space_group": "P2/m", "property": "magnetic ground state among collinear orders", "method": {"name": "r²SCAN+rVV10", "program": "dft", "known_error": "On compounds whose moments are Eu's in our tests, it told rightly whether a magnet has a net moment or is an antiferromagnet in 40 of 65, gave a net moment to 25 of the 51 antiferromagnets, and gave moments to all 6 that have no magnetic order. Its competing phases and elements may have used any of our builds. Put on one zero, their energies agreed within 0.13 meV per atom in nine of ten, but about one magnetic run in fifty ended in another state."}, "notes": ["The moments are spins alone, and a site's is that within a sphere whose radius is about 0.4 of its atom's shortest bond.", "The values with spin–orbit coupling rest on a further run, with no atom moved and the spins started along c. All the others leave it out.", "r²SCAN can make the volume of a compound of divalent Eu 5% too small.", "r²SCAN puts europium's filled 4f states too high, so the real gap may be much wider than r²SCAN's.", "With spin–orbit coupling a gap in r²SCAN+rVV10 is usually too narrow, so it needn't be nearer the real one than the gap without."], "caution": "Some of these results are doubtful; see the notes after them.", "structure": {"cell": {"a": 7.477, "b": 4.708, "c": 8.162, "beta": 111.32}, "sites": [["Sr", "1a", 0, 0, 0], ["Eu", "1f", 0, 0.5, 0.5], ["I", "2m", 0.2582, 0, 0.7497], ["I", "2n", 0.2592, 0.5, 0.2561]], "relaxed_in": "r²SCAN+rVV10", "starting_structure": "a calculated one from the Alexandria database"}, "values": {"magnetic_order": "ferromagnetic", "kind_of_order_is_decided_in_this_method": false, "net_moment_μB_per_formula_unit": 7.0, "magnetisation_T": 0.3, "site_moments_μB": {"Eu": 6.93}, "with_spin_orbit": {"sizes_of_spin_moments_μB": {"Eu": 6.91}, "net_spin_moment_μB_per_formula_unit": 6.98}, "without_it_on_the_same_k_points": {"sizes_of_spin_moments_μB": {"Eu": 6.93}, "net_spin_moment_μB_per_formula_unit": 7.0}, "list_of_orders": [{"order": "parallel spins", "energy_meV_per_magnetic_atom": 0}, {"order": "spins opposed in none of the Eu–Eu pairs at 4.71 Å, all at 7.48 Å and none at 8.16 Å", "energy_meV_per_magnetic_atom": 0.0}, {"order": "spins opposed in none of the Eu–Eu pairs at 4.71 Å, none at 7.48 Å and all at 8.16 Å", "energy_meV_per_magnetic_atom": 0.1}, {"order": "spins opposed in none of the Eu–Eu pairs at 4.71 Å, all at 7.48 Å and all at 8.16 Å", "energy_meV_per_magnetic_atom": 0.1}, {"order": "spins opposed in all of the Eu–Eu pairs at 4.71 Å, none at 7.48 Å and all at 8.16 Å", "energy_meV_per_magnetic_atom": 2.1}]}, "ground_state": {"method": "r²SCAN+rVV10", "program": "dft", "energy_above_hull_meV_per_atom": 14}, "notes_on_the_results": {"notes": ["By their coarse meshes of k-points, the list's energies can be several meV off.", "The magnetic order is undecided, since the lowest states are too close to rank with confidence. One of them has opposed spins and no net moment, and the values are for another.", "This is the lowest state found from 13 collinear starts. The list's distances and energies, per Eu, are from rougher runs with fewer k-points, on the structure relaxed from parallel spins. With the full k-points, and relaxed only where that promised a gain, the best other state lies within 0.1 meV per Eu of it. The gap depends on the order: in r²SCAN+rVV10 and on the same k-points, another state, with opposed spins and no net moment, has a gap that is 0.10 eV wider. In the rougher runs, an opposed order at +2.1 meV per Eu has a gap in r²SCAN+rVV10 that is 0.20 eV wider than parallel spins'. The list leaves out further states, from +1.1 up."]}}